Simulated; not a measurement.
{"formula": "InPO4", "space_group": "Cmcm", "property": "point defect", "of": {"defect": "C on O's site", "site": ["O", "8f", 0, 0.2537, 0.0609]}, "method": {"name": "DD-RSH-CAM supercell at one k-point, with the atoms held where r²SCAN left them after a search in PBEsol, and corrected for its size", "program": "VASP 6.6.1, with our DFT code for the band gap and the permittivities, and pydefect 0.10.1 for the correction", "known_error": "Four deep acceptors' levels were 0.4 to 1.2 eV deeper than measured."}, "notes": ["Only the nearest neighbours are listed, so longer bonds may be left out.", "In our tests on nine oxides of Zn, Cd or main-group metals, DD-RSH-CAM's gap was always wider than the measured one, by 0.7 eV on average. So this gap may be too wide, and levels may lie nearer one edge or both than is given.", "The remaining notes are on the crystal's structure and ground state.", "The gap in r²SCAN is typically 20 to 30% too narrow, by our tests."], "caution": "Some of these results are doubtful; see the notes after them.", "structure": {"cell": {"a": 5.334, "b": 8.029, "c": 6.813}, "sites": [["In", "4a", 0, 0, 0], ["P", "4c", 0, 0.3528, 0.25], ["O", "8f", 0, 0.2537, 0.0609], ["O", "8g", 0.239, 0.4666, 0.25]], "relaxed_in": "r²SCAN", "starting_structure": "a measured one from the Crystallography Open Database"}, "values": {"host_band_gap_eV": 6.62, "stable_charges": null, "transition_levels": [{"charges": "+2/+1", "above_valence_band_eV": 3.04, "below_conduction_band_eV": 3.58}, {"charges": "+1/-1", "above_valence_band_eV": null, "below_conduction_band_eV": null}, {"charges": "-1/-2", "above_valence_band_eV": 5.58, "below_conduction_band_eV": 1.04}]}, "ground_state": {"method": "r²SCAN", "program": "our DFT code", "energy_above_hull_meV_per_atom": 0, "magnetic_order": "none"}, "notes_on_the_results": {"notes": ["Charges from +2 to −2 were calculated, in a supercell of 96 atoms whose images lie 10.7 Å apart. There, at one mean-value k-point, away from Γ, VASP relaxed 16 defect structures with PBEsol, and then, with r²SCAN, the best at each charge that the defect held. A relaxation stops, often at its first step in the second functional, once it is predicted to gain under 4 meV more in the first or 8 meV in the second, and that gain is counted. One that runs out of steps may have up to 50 meV left. The size correction (after Kumagai and Oba) uses a static permittivity of 6.1 to 11.8 by axis. Of two sites it is on the one that is lowest at a charge of −2, by 0.10 eV in PBEsol. Its other charges were started only there, and on another site its levels may differ.", "VASP then ran DD-RSH-CAM on five of the defect's structures and on the perfect cell, with the atoms held. Those are the states that were stable in r²SCAN or might become so, and the hybrid hasn't tested any other charge. The valence-band top is the perfect cell's highest level, moved by r²SCAN's step from its k-point to the true top, and the gap of 6.6 eV is DD-RSH-CAM's by our DFT code. DD-RSH-CAM's share of exact exchange falls from 100% at short range to 33% at long range, which is the inverse of the crystal's electronic permittivity, and is half way between at 0.3 Å.", "The study in r²SCAN has these doubts. The closed shell at a charge of 0 came out unstable beside a stable open one, from whose structure it wasn't started. So a lower form or spin of it may have been missed, and its energy and levels aren't settled. The hybrid ran only on its structures, so a level beside a charge of 0 isn't settled here either.", "As the Fermi level rises through the gap, the defect's charge seems to go from +2 to +1, then −1, then −2. (+2/+1) lies 3.04 eV above the valence-band top and 3.58 eV below the conduction-band bottom. (+1/−1) isn't settled, and came out 4.77 eV above the valence-band top and 1.86 eV below the conduction-band bottom. It takes more than one electron at once (negative U), and there the charge 0 lies 0.37 eV higher. (−1/−2) lies 5.58 eV above the valence-band top and 1.04 eV below the conduction-band bottom.", "Counting from the valence-band top, the study from r²SCAN's energies, in HSE06's gap of 4.5 eV, has (+2/+1) at 1.64 eV; (+1/−1) at 3.18 eV; (−1/−2) at 4.12 eV. That puts (+2/+1) 2.82 eV, (+1/−1) 1.28 eV and (−1/−2) 0.35 eV below HSE06's conduction-band bottom. Not all of that study's levels are settled.", "At a charge of −2, it has 1 P at 1.71 Å and 3 In at 2.18 to 2.34 Å, where O had 1 P at 1.51 Å and 1 In at 2.08 Å, and lies 0.6 Å off the site, and 2 In atoms have moved 0.7 Å towards the defect's site. At a charge of −1, with one unpaired electron and 74% of the atoms' spin on one C, it has 1 P at 1.71 Å and 2 In at 2.15 to 2.31 Å, where O had 1 P at 1.51 Å and 1 In at 2.08 Å, and lies 0.5 Å off the site. At a charge of +1, with one unpaired electron and 73% of the atoms' spin on one C, it has 1 O at 1.44 Å and 1 In at 2.17 Å, where O had 1 P at 1.51 Å and 1 In at 2.08 Å (of which 1 P is now 1.79 Å away), and lies 0.7 Å off the site. At a charge of +2, it has 1 O at 1.30 Å and 1 In at 2.22 Å, where O had 1 P at 1.51 Å and 1 In at 2.08 Å (of which 1 P is now 1.87 Å away), and lies 0.8 Å off the site, and one O atom has moved 0.8 Å towards the defect's site.", "At a charge of +2, DD-RSH-CAM leaves a force of 1.8 eV/Å, net of any in the perfect cell, on an atom, so that state might gain up to some tenths of an eV by relaxing."]}, "run_times": {"this_property": ["Our DFT code, r²SCAN DFPT permittivity and Born charges with their ground state (12 atoms, 60 k-points, further k-points of its own for the field's response): 13 s on 16 vCPUs (AMD EPYC).", "Our DFT code, RPA@r²SCAN dielectric matrix at one q-point with its ground state (12 atoms, 4 k-points, 1,310 empty bands, 150 eV screening cutoff): 22 s on 16 vCPUs (AMD EPYC).", "Our DFT code, DD-RSH-CAM single point (12 atoms, 48 k-points): 19 s on 16 vCPUs (Intel Xeon).", "Our DFT code, DD-RSH-CAM's screened stand-in single point with band energies (12 atoms, 48 k-points, bands at 1 k-point): 28 s on 16 vCPUs (AMD EPYC).", "Our DFT code, r²SCAN single point (12 atoms, 60 k-points): 4 s on 4 vCPUs (AMD EPYC).", "Our DFT code, HSE06 single point with band energies (12 atoms, 48 k-points, bands at 1 k-point): 19 s on 16 vCPUs (AMD EPYC).", "Our DFT code, r²SCAN single point with band energies (12 atoms, 180 k-points, bands at 4 k-points): 6 s on 4 vCPUs (AMD EPYC).", "Our DFT code, r²SCAN DFPT Γ-point phonons, permittivity and Born charges with their ground state (12 atoms, 60 k-points, further k-points of its own for the field's response): 15 s on 16 vCPUs (AMD EPYC).", "pydefect, finite-size charge corrections, 21 runs: 2 to 3 s each on 4 vCPUs (AMD EPYC), summing to 54 s.", "Its runs, timed or not, include those on the perfect crystal, and the semilocal search for the defect's structures."]}}